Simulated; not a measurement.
{"formula": "Y11Mn12C18", "space_group": "I-43m", "property": "electric field gradients and quadrupole couplings", "method": {"name": "r²SCAN", "program": "dft", "known_error": "In our tests on 74 crystals, none a known magnet or with a U, 83 quadrupole couplings lay typically 10% from the measured ones, but small ones can be far off, and in four salts with nearly degenerate d orbitals Fe's Mössbauer splittings were mostly 1.6 to 3 times too large."}, "notes": ["The gradients are for atoms at rest. Vzz is the tensor's principal value of largest size. A coupling is the size of eQVzz/h, for the isotope's tabulated quadrupole moment Q (Stone, IAEA, INDC(NDS)-0833, 2021). A site's number counts its element's sites in the structure's order.", "The remaining notes are on the crystal's structure and ground state.", "r²SCAN can give a metal moments that are too large, or that the real one lacks, and can choose the wrong order."], "caution": "Some of these results are doubtful; see the notes after them.", "values": {"sites": {"Y1": {"Vzz_1e21_V_per_m2": -1.4, "asymmetry": 0.58}, "Y2": {"Vzz_1e21_V_per_m2": -1.94, "asymmetry": 0.3}, "Y3": {"Vzz_1e21_V_per_m2": 5.53, "asymmetry": 0.09}, "Mn": {"Vzz_1e21_V_per_m2": 5.01, "asymmetry": 0.64, "isotope": "55Mn", "quadrupole_coupling_size_MHz": 40.0, "highest_NQR_line_MHz": 11.2}, "C1": {"Vzz_1e21_V_per_m2": -1.9, "asymmetry": 0.98}, "C2": {"Vzz_1e21_V_per_m2": 1.46, "asymmetry": 0.12}}}, "structure": {"cell": {"a": 10.227}, "sites": [["Y", "2a", 0, 0, 0], ["Y", "8c", 0.2054, 0.2054, 0.2054], ["Y", "12d", 0.25, 0.5, 0], ["Mn", "24g", 0.0798, 0.0798, 0.7317], ["C", "12e", 0.4318, 0, 0], ["C", "24g", 0.2432, 0.2432, 0.4604]], "relaxed_in": "r²SCAN", "starting_structure": "a guess, made by putting other elements into another crystal's structure, and relaxing or resizing it with learned potentials"}, "ground_state": {"method": "r²SCAN", "program": "dft", "energy_above_hull_meV_per_atom": 0, "magnetic_order": "ferrimagnetic", "kind_of_order_is_decided_in_this_method": false}, "notes_on_the_results": {"notes": ["By Löwdin's projections, Mn's d orbitals hold 5.71 electrons, and dxy + dx²−y² − (dxz + dyz)/2 − dz² is −0.03, with z along the axis of Vzz. These counts move charge from anions to cations, so they compare only between sites with like neighbours, and to about 0.03 electron. A positive imbalance makes Vzz more positive, but uneven p orbitals, which aren't counted, often outweigh it.", "At Y1, Y2, Y3, C1 and C2, a coarser mesh of k-points may change the gradient by up to a quarter, or by 0.04 × 10²¹ V/m² where it is small.", "The gradients are those of the magnetic state, whose order, uneven filling of the orbitals or slight distortion can give a site a gradient or an asymmetry that the structure's symmetry forbids. Where it makes a site's atoms differ, the largest is given. Vzz runs from ±1.46 to 5.01 at Mn, from −1.94 to −1.67 at Y2, from +4.98 to +5.53 at Y3, from −1.90 to −1.82 at C1 and from +1.22 to +1.46 at C2. An NQR line leaves out the hyperfine field of that order, which would split it.", "Where the asymmetry is near 1, Vzz's sign and axis say little.", "The remaining notes are on the crystal's structure and ground state.", "The magnetic order is undecided, since the runs disagree on how the lowest states rank.", "In its magnetic order, a distortion shifts atoms by up to 0.07 Å, which is averaged out in the structure that is given."]}, "run_times": {"this_property": ["r²SCAN single point with electric field gradients, 2 runs (41 atoms, spin-polarised): 2.5 min (96 k-points) and 12 min (192 k-points) on 16 vCPUs.", "r²SCAN single point (41 atoms, 192 k-points, spin-polarised): 13 min on 16 vCPUs (Intel Xeon).", "Together these used 7.2 vCPU-hours."]}}